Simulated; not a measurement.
{"formula": "C9H10NO9Sm", "space_group": "P-1", "property": "band gap under pressure", "method": {"name": "r²SCAN+rVV10, from cells of slightly less and more volume with the shape and atoms relaxed, at 0 K", "program": "our DFT code", "known_error": "In our tests of r²SCAN on nine mostly stiff crystals without moments, the gap's dE/d ln V was on average 1.0 eV from the measured one and its dE/dP 7 meV per GPa, though a soft crystal's error per GPa can be many times that; none of those tests used our PAW files with 4f in the core."}, "notes": ["Its molecules, chains or layers are only weakly bound to one another, so the modulus, and any slope per GPa, is rough.", "With 4f held in the core, the band edges are those of the other electrons, and the real crystal may have a 4f level between them.", "The remaining notes are on the crystal's structure and ground state.", "Sm is calculated as trivalent, with its 4f electrons held in the core, so their moment and levels are left out. Its PAW file is pslibrary's, regenerated with an added f projector that was set by agreement with VASP.", "Sm's empty 4f level may really lie below the conduction band, and narrow the gap.", "The gap in r²SCAN+rVV10 is usually too narrow, unless a real 4f level lies inside it."], "values": {"gap_slope_with_pressure_meV_per_GPa": -125, "gap_slope_with_log_volume_eV": 1.85, "least_direct_gap_slope_with_log_volume_eV": 1.94, "hydrostatic_bulk_modulus_GPa": 14.8}, "structure": {"cell": {"a": 7.288, "b": 8.484, "c": 10.357, "alpha": 106.14, "beta": 98.69, "gamma": 94.44}, "sites": [["N", "2i", 0.1715, 0.0467, 0.4143], ["H", "2i", 0.0284, 0.6382, 0.6281], ["H", "2i", 0.0284, 0.7441, 0.261], ["H", "2i", 0.0993, 0.0449, 0.3206], ["H", "2i", 0.163, 0.4989, 0.6038], ["H", "2i", 0.1646, 0.6405, 0.3608], ["H", "2i", 0.268, 0.7374, 0.2537], ["H", "2i", 0.3423, 0.3205, 0.7201], ["H", "2i", 0.3369, 0.7932, 0.5855], ["H", "2i", 0.4071, 0.4516, 0.1043], ["H", "2i", 0.3924, 0.3508, 0.2056], ["Sm", "2i", 0.2668, 0.7429, 0.9057], ["C", "2i", 0.0306, -0.002, 0.0742], ["C", "2i", 0.086, 0.4622, 0.0259], ["C", "2i", 0.1656, 0.7471, 0.3216], ["C", "2i", 0.2127, 0.2001, 0.5101], ["C", "2i", 0.2156, 0.9025, 0.4368], ["C", "2i", 0.306, 0.203, 0.6414], ["C", "2i", 0.3046, 0.9065, 0.5644], ["C", "2i", 0.3481, 0.0584, 0.6676], ["C", "2i", 0.4378, 0.0618, 0.8095], ["O", "2i", 0.0581, 0.9261, 0.8376], ["O", "2i", 0.0615, 0.3623, 0.0916], ["O", "2i", 0.1395, 0.6005, 0.6714], ["O", "2i", 0.165, 0.3257, 0.477], ["O", "2i", 0.164, 0.9199, 0.0968], ["O", "2i", 0.2398, 0.51, -0.0022], ["O", "2i", 0.452, 0.9244, 0.8327], ["O", "2i", 0.5165, 0.587, 0.8259], ["O", "2i", 0.4928, 0.2001, 0.8955]], "relaxed_in": "r²SCAN+rVV10", "starting_structure": "a measured one from the Crystallography Open Database"}, "ground_state": {"method": "r²SCAN+rVV10", "program": "our DFT code", "energy_above_hull_meV_per_atom": 120, "band_gap_eV": 2.96, "magnetic_order_without_4f_moments": "none"}, "notes_on_the_results": {"notes": ["With 2% less and more volume (steps of 0.02 in ln V), and the shape and atoms relaxed, the pressure changes by +0.31 and −0.28 GPa, which is a bulk modulus of 14.8 GPa. Each 1% of volume changes a by 0.47%, b by 0.21% and c by 0.48%, and the angles too.", "The r²SCAN+rVV10 gap changes by −38 meV when squeezed and by +37 meV when stretched, so dE/d ln V is 1.85 eV and dE/dP is −125.2 meV per GPa.", "The least direct gap changes by −40 meV when squeezed and by +38 meV when stretched, so its dE/d ln V is 1.94 eV and its dE/dP is −131.1 meV per GPa.", "The remaining notes are on the crystal's structure and ground state.", "Its volume ends 9% smaller than in the measured structure from which it began. The calculation leaves out thermal and zero-point expansion."]}, "run_times": {"this_property": ["Our DFT code, r²SCAN+rVV10 relaxation in a fixed cell, 11 runs (60 atoms, 75 k-points): from 39 s (4 steps) to 4.9 min (9 steps) on 16 vCPUs, summing to 35 min.", "Our DFT code, r²SCAN+rVV10 single point with band energies, 3 runs (60 atoms, 18 k-points): from 21 s (bands at 56 k-points) to 57 s (bands at 62 k-points) on 16 vCPUs (Intel Xeon), summing to 2.0 min.", "Together these used 9.8 vCPU-hours."]}}